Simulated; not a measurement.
{"formula": "Cs2BaPu3O12", "space_group": "P-1", "property": "relaxed structure and formation energy", "method": {"name": "r²SCAN", "program": "dft", "known_error": "On compounds of Pa to Cm in our tests, with or without rVV10, it missed over 50 measured formation enthalpies by 0.07 to 0.08 eV per atom and 147 volumes by 2.2% on average."}, "notes": ["A learned potential took the relaxation's first steps, and DFT finished it. No distortion of lower symmetry was looked for, except any that an order of spins or orbitals brings, so the crystal may be unstable against one.", "The values with spin–orbit coupling rest on a further run, with no atom moved and the spins started along c. All the others leave it out. With Pa to Cm we haven't tested the coupling's effect on the formation energy against measurement, and it can differ much between functionals and between programs.", "The hull is built from a list of measured and predicted phases of these elements, in the same method. Most of those were relaxed by a learned potential and then loosely by DFT, which in a few left the potential's cell as it was.", "In our tests the cohesive energies of Th to Cm missed by up to 1 eV per atom.", "The density takes Pu's mass number as 244.", "A label such as Pu1 counts that element's sites, in the structure's order.", "The formation energy is relative to bcc Cs, bcc Ba, distorted δ-Pu (not its usual form, antiferromagnetic in r²SCAN, unlike the real metal) and O₂ molecules.", "A partly filled 5f shell has several states in r²SCAN, and a calculation can end in one that is up to 0.1 eV per atom above the lowest, with another gap and another ranking of the magnetic orders. An order of the 5f electrons can distort a crystal far more here than it really does: in our tests it strained a cubic one by 3.5%.", "The moments on plutonium are the spins alone, without the orbital moment, which opposes the spin and is usually as large or larger. The real moments on plutonium, and their order, may be quite different, or they may vanish.", "Plutonium has no stable isotope, so this crystal is radioactive.", "With spin–orbit coupling a gap in r²SCAN is usually too narrow, so it needn't be nearer the real one than the gap without.", "r²SCAN can choose the wrong magnetic order, or give one to a crystal that really has none."], "caution": "Some of these results are doubtful; see the notes after them.", "structure": {"cell": {"a": 7.338, "b": 7.648, "c": 7.683, "alpha": 62.77, "beta": 63.32, "gamma": 63.58}, "sites": [["Cs", "2i", 0.3666, 0.3876, 0.3923], ["Ba", "1a", 0, 0, 0], ["Pu", "1b", 0, 0, 0.5], ["Pu", "1c", 0, 0.5, 0], ["Pu", "1d", 0.5, 0, 0], ["O", "2i", 0.0127, 0.6959, 0.6859], ["O", "2i", 0.1916, 0.9906, 0.5976], ["O", "2i", 0.196, 0.5938, 0.9893], ["O", "2i", 0.2306, 0.2696, 0.8891], ["O", "2i", 0.2429, 0.8872, 0.2594], ["O", "2i", 0.4702, 0.8836, 0.8623]], "relaxed_in": "r²SCAN", "before_relaxation": {"source": "a calculated one from the Alexandria database", "space_group": "R-3m", "cell": {"a": 8.12, "c": 18.155}, "sites": [["Cs", "6c", 0, 0, 0.3914], ["Ba", "3a", 0, 0, 0], ["Pu", "9d", 0.5, 0, 0.5], ["O", "18h", 0.1237, 0.8763, 0.1502], ["O", "18h", 0.1494, 0.8506, 0.7317]]}}, "values": {"formation_energy_eV_per_atom": -2.619, "energy_above_hull_meV_per_atom": 1, "cohesive_energy_eV_per_atom": 5.24, "band_gap_eV": 1.05, "gap_is_direct": false, "least_direct_gap_eV": 1.14, "density_g_per_cm3": 6.75, "volume_Å3_per_atom": 18.15, "magnetic_order": "ferrimagnetic", "kind_of_order_is_decided_in_this_method": false, "net_moment_μB_per_formula_unit": 2.0, "formation_energy_with_spin_orbit_eV_per_atom": -2.703, "band_gap_with_spin_orbit_eV": 0.79, "dimensions_of_bonding": 3, "is_polar": false, "nearest_neighbours_Å": {"Pu–O": 1.79, "Ba–O": 2.78, "Cs–O": 2.99}, "neighbours": {"Cs": "9 O at 2.99 to 3.46 Å [3 more O at 3.95 to 4.03 Å]", "Ba": "10 O at 2.78 to 2.94 Å", "Pu1": "6 O (2 at 1.83, 2 at 2.08 and 2 at 2.11 Å, the nearest two 180° apart) [PuO₆ octahedron, uneven bonds, angles 87 to 93°]", "Pu2": "6 O (2 at 1.83, 2 at 2.03 and 2 at 2.17 Å) [PuO₆ octahedron, uneven bonds]", "Pu3": "6 O (2 at 1.79, 2 at 2.19 and 2 at 2.27 Å, the nearest two 180° apart) [PuO₆ octahedron, uneven bonds, angles 84 to 96°]", "O1": "2 Pu at 2.08 and 2.17 Å (140° apart) and 2 Cs at 3.40 and 3.46 Å", "O2 and O3": "1 Pu at 1.83 Å, 1 Ba at 2.78 to 2.81 Å and 2 Cs at 3.24 to 3.30 Å", "O4 and O5": "2 Pu at 2.03 to 2.27 Å (133° apart), 1 Ba at 2.84 to 2.85 Å and 1 Cs at 3.26 Å", "O6": "1 Pu at 1.79 Å, 1 Ba at 2.94 Å and 1 Cs at 2.99 Å"}, "shortest_distances_of_other_pairs_Å": {"Ba–Pu": 3.67, "Pu–Pu": 3.95}, "lowest_mixture_of_other_formulas": [{"formula": "CsPuO4", "space_group": "P2_1/c", "share_of_atoms": 0.667, "formation_energy_eV_per_atom": -2.418, "structure_is_by_analogy": true}, {"formula": "BaPuO4", "space_group": "Pbcm", "share_of_atoms": 0.333, "formation_energy_eV_per_atom": -3.025, "structure_is_by_analogy": true}], "energy_above_that_mixture_meV_per_atom": 1}, "notes_on_the_results": {"notes": ["The crystal's relaxation began in space group R-3m with 18 atoms in the primitive cell, and didn't keep that symmetry.", "Through its 10 O, Ba shares faces with 2 Pu, and edges with 4 Pu. Through their 6 O, Pu1 and Pu2 each share edges with 2 Ba, and corners with 4 Pu (Pu–O–Pu 133 to 140°). Through its 6 O, Pu3 shares faces with 2 Ba, and corners with 4 Pu (Pu–O–Pu 133°). That count leaves out Cs.", "Another structure of this formula, one from Alexandria in space group R-3m, lies 22 meV per atom above the crystal.", "The magnetic order is undecided, since the lowest states are too close to rank with confidence.", "The band gap is indirect, from the zone-boundary point k = (0, 0.5, 0) to the zone-boundary point k = (0.5, 0.5, 0.5). Both edges of the gap belong to the majority spin. The least direct gap within one spin lies at the zone-boundary point k = (0, 0.5, 0). r²SCAN puts the filled 5f levels of plutonium too high and the empty ones too low, so the real gap may be much wider than r²SCAN's, as it was by 1.5 to 2 eV in our tests of three dioxides. Here k is in the reciprocal axes of the conventional cell."]}, "run_times": {"relaxation_and_ground_state": ["The learned potential PET-OMat, first guess at the structure, which DFT may not use (18 atoms): 10 s on 4 vCPUs (AMD EPYC).", "r²SCAN single point, 13 runs: from 28 s (18 atoms, 80 k-points, light settings) to 3.9 min (36 atoms, 16 k-points, spin-polarised, light settings) on 4 vCPUs (Intel Xeon), summing to 21 min.", "r²SCAN single point, 36 runs (spin-polarised): from 11 s (18 atoms, 128 k-points, light settings) to 5.6 min (36 atoms, 40 k-points, light settings) on 16 vCPUs, summing to 56 min.", "r²SCAN relaxation, 8 runs (spin-polarised): from 78 s (18 atoms, 5×5×5 k-mesh, 9 steps) to 23 min (36 atoms, 36 k-points, 28 steps) on 16 vCPUs, summing to 83 min.", "r²SCAN single point with band energies, 3 runs (18 atoms, spin-polarised): from 25 s (3×3×3 k-mesh, bands at 17 k-points) to 66 s (5×5×5 k-mesh, bands at 76 k-points) on 16 vCPUs, summing to 2.6 min.", "r²SCAN+SOC single point with band energies, 2 runs (18 atoms, 3×3×3 k-mesh): 5.4 min (bands at 17 k-points) and 21 min (with a search for the band edges over many further k-points) on 16 vCPUs (Intel Xeon).", "Together these used 46 vCPU-hours."]}}